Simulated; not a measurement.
{"formula": "CsScGeSe3", "space_group": "P2_1/m", "property": "electric field gradients and quadrupole couplings", "method": {"name": "r²SCAN+rVV10", "program": "dft", "known_error": "In our tests on 74 crystals, 83 quadrupole couplings of various elements lay typically 10% from the measured ones, and within 25% four times in five, though small ones can be far off."}, "notes": ["The gradients are for atoms at rest. Vzz is the tensor's principal value of largest size. A coupling is the size of eQVzz/h, for the isotope's tabulated quadrupole moment Q (Stone, IAEA, INDC(NDS)-0833, 2021). A site's number counts its element's sites in the structure's order.", "The remaining notes are on the crystal's structure and ground state.", "The gap in r²SCAN+rVV10 is typically 20 to 30% too narrow, by our tests."], "caution": "Some of these results are doubtful; see the notes after them.", "structure": {"cell": {"a": 8.997, "b": 3.91, "c": 11.1, "beta": 113.91}, "sites": [["Cs", "2e", 0.2234, 0.25, 0.2698], ["Sc", "2e", 0.626, 0.25, 0.1526], ["Ge", "2e", 0.1278, 0.25, 0.559], ["Se", "2e", 0.1396, 0.25, 0.782], ["Se", "2e", 0.5976, 0.25, 0.9046], ["Se", "2e", 0.6695, 0.25, 0.4136]], "relaxed_in": "r²SCAN+rVV10", "starting_structure": "a calculated one from the Open Quantum Materials Database"}, "values": {"sites": {"Cs": {"Vzz_1e21_V_per_m2": -9.19, "asymmetry": 0.62, "isotope": "133Cs", "quadrupole_coupling_size_MHz": 0.762, "highest_NQR_line_MHz": 0.157}, "Sc": {"Vzz_1e21_V_per_m2": -0.23, "asymmetry": 0.89, "Vzz_axis": "at 45° to its shortest bond (to Se)", "isotope": "45Sc", "quadrupole_coupling_size_MHz": 1.21, "highest_NQR_line_MHz": 0.238}, "Ge": {"Vzz_1e21_V_per_m2": -8.18, "asymmetry": 0.33, "isotope": "73Ge", "quadrupole_coupling_size_MHz": 38.8, "highest_NQR_line_MHz": 6.4}, "Se1": {"Vzz_1e21_V_per_m2": 24.1, "asymmetry": 0.01}, "Se2": {"Vzz_1e21_V_per_m2": 0.52, "asymmetry": 0.94}, "Se3": {"Vzz_1e21_V_per_m2": -18.3, "asymmetry": 0.73}}}, "ground_state": {"method": "r²SCAN+rVV10", "program": "dft", "energy_above_hull_meV_per_atom": 11, "magnetic_order": "none"}, "notes_on_the_results": {"notes": ["Where the asymmetry is near 1, Vzz's sign and axis say little."]}, "run_times": {"this_property": ["r²SCAN+rVV10 single point with electric field gradients (12 atoms, 120 k-points): 9 s on 16 vCPUs (AMD EPYC)."]}}